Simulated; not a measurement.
{"formula": "Mn3SnC", "space_group": "Pm-3m", "property": "phonon-limited electrical resistivity", "method": {"name": "An attempt at harmonic phonons and their coupling to each spin's electrons by linear response in PBEsol, without spin–orbit coupling, and then at the Boltzmann equation with the spins held as they came out, whose result our own script scales to the converged plasma energies", "program": "dft"}, "notes": ["Magnons and disorder of the spins are left out. They add to the resistivity and mix the two spins' currents, the more so the nearer the ordering temperature is, which isn't calculated here.", "These numbers are for spins that are held in order, which can itself make directions differ. If the real crystal orders only below 300 K, or not at all, then at 300 K its current isn't polarised, and any disordered moments may scatter more than the phonons do.", "It's in PBEsol since we don't run r²SCAN's linear response on magnets.", "The remaining notes are on the crystal's structure and ground state.", "r²SCAN can give a metal moments that are too large, or that the real one lacks, and can choose the wrong order.", "r²SCAN's large moments on Mn made several metals' volumes over 5% too large in our tests."], "caution": "Some of these results are doubtful; see the notes after them.", "structure": {"cell": {"a": 4.091}, "sites": [["Mn", "3c", 0, 0.5, 0.5], ["Sn", "1a", 0, 0, 0], ["C", "1b", 0.5, 0.5, 0.5]], "relaxed_in": "r²SCAN", "starting_structure": "a calculated one from the Materials Project"}, "values": {"resistivity_300K_microohm_cm": null}, "measured": ["The measured Curie temperature is about 279 K, where antiferromagnetic order sets in too, by magnetisation, on a polycrystal (Dias et al., arXiv:1502.04448, 2015)."], "ground_state": {"method": "r²SCAN", "program": "dft", "energy_above_hull_meV_per_atom": 0, "magnetic_order": "antiferromagnetic"}, "notes_on_the_results": {"notes": ["No value is given. PBEsol loses or turns 60% of its moments, so the response would be of another state than the ground state's. Either state may be the real one.", "The run's numbers follow all the same. They may be far off.", "The DFT code relaxed the crystal again in PBEsol, starting from the ground state's magnetic order, where its volume is 16.1% smaller. The moments within its atoms' spheres are 60% below the ground state's. Linear response gave its harmonic phonons and their coupling to each spin's electrons, on a mesh that stands for a supercell 13 Å wide.", "With the spins held as they came out, the Boltzmann equation gives a perfect crystal 68.9 μΩ cm from phonons at 300 K, as the inverse of its mean conductivity. Its principal values are 60.4, 60.4 and 95.8. The mean free path, weighted by the current, is 2.76 nm. That is so short that a real crystal's resistivity would begin to saturate.", "Carriers, in PBEsol: those of each spin have a plasma energy of 1.66 eV and 0.44 states per eV per atom, with λ = 0.47 and λ_tr = 0.45. λ_tr counts each collision by how much it turns the current.", "The two spins conduct alike along every direction, so the current isn't polarised.", "By Drude's formula, the resistivity is scaled from the plasma energies on the Fermi surface's mesh to the converged ones. On half as many points along each axis of that mesh, it differs by up to 5%. For any spin that carries much of the current, the full mesh's density of states is within 3% of the converged one. The phonons' own mesh wasn't refined. At q = (0.24, 0.24, 0.24) and q = (0.25, 0.25, −0.26) in the reciprocal axes of the cell that is given, where a distortion would double the magnetic cell, the phonons are merely interpolated, so an instability there could be missed.", "The remaining notes are on the crystal's structure and ground state.", "In its magnetic order, a distortion strains the crystal by up to 2.9%, which is averaged out in the structure that is given."], "on_the_method": {"known_error": "It leaves out magnons and disorder of the spins, and in our tests it gave 0.24 to 0.79 times the measured resistivities of seven magnets that are ordered at 300 K, and Fe's current a polarisation of 21%, against 77% measured in a film (arXiv:2412.20531). Those runs had passed the checks that this one failed."}}, "run_times": {"this_property": ["PBEsol single point, 2 runs (10 atoms, spin-polarised): 6 s (4×4×4 k-mesh) and 16 s (9×9×9 k-mesh) on 4 vCPUs (AMD EPYC).", "PBEsol relaxation, 2 runs (10 atoms, 7×7×7 k-mesh, spin-polarised): 5 s (2 steps) and 10 s (7 steps) on 16 vCPUs (AMD EPYC).", "PBEsol DFPT electron–phonon coupling with its ground state and Boltzmann resistivity (10 atoms, 432 k-points, 16-point q-mesh, 3,456-point fine k- and q-mesh, spin-polarised): 57 min on 60 vCPUs (Intel Xeon).", "Together these used 57 vCPU-hours."]}}